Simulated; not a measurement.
{"material": "amorphous SiO₂/largely crystalline HfO₂ with an oxide layer of 75% Al and 25% Po", "family": "dipole layers between amorphous silica and largely crystalline hafnia", "design": {"dopant": "Po", "codopant": "Al", "share": 75}, "added_cations_1e14_per_cm2": {"Al": 5.44, "Po": 1.81}, "method": "Learned potentials made this structure. NEP89 quenched the two films, and PET-MAD relaxed them, and then, with every mass set to 25 u, melted the middle of the stack at 5000 K, held it at 3200 K for 4.5 ps, cooled it to 1400 K in 9 ps and then to 100 K, and relaxed it. r²SCAN at 500 eV (PAW, Γ point, dipole correction) then relaxed it for up to 12 steps, towards 0.12 eV/Å. Atoms tagged 0 stayed where the potentials put them, and those tagged 2 moved as one body. The undoped stacks' and crystalline oxides' values were calculated beforehand in the DFT code, with the same PAW files. A threshold shift is the vacuum step of a blank, which is the same stack with a layer of HfO₂, less this stack's.", "check_against_measurements": "This method missed its check: for six elements, differences between mean shifts were 0.32 V off, where 0.25 was allowed and predicting no change gives 0.44. That supports a large change's direction, and not its size. The other quantities are unchecked. Measured with Al alone, in other stacks: +40 mV for each 10¹⁴/cm² (Suarez-Segovia et al., IEEE Electron Device Letters), and +0.12 V for 0.56 nm of its oxide (Zheng et al., IEEE Transactions on Electron Devices, 2022). No measured shift was compared for Po.", "limits": "There is no silicon channel, gate metal or fixed charge, and the layer was put at the interface by hand. The potentials have no explicit long-range electrostatics. PET-MAD's energies favour large dipoles more than r²SCAN's do, so it probably exaggerates differences between layers. The slab's free faces can set its gap. The melt's height is fixed by an assumed volume for each oxide, which the added thickness mostly repeats.", "note": "This is one small glass. Its step scatters from glass to glass by 0.6 to 1.2 V, depending on the layer, so only the mean of many is a prediction. A state's shares are as the DFT code divides it among the atoms, and another division would give other shares.", "zero_of_the_shifts": "The blank only adds HfO₂ to HfO₂, which should shift nothing, yet its vacuum step lies 0.26 ± 0.05 V from that of the stack with no layer, for an unknown cause. So the zero of these shifts is unsure by about that much, and those from the blank were mostly more negative than the measured ones.", "threshold_shift_of_all_cells_V": {"mean": -0.368, "standard_error": 0.079, "cells": 126, "mean_from_the_stack_with_no_layer": -0.106}, "r2SCAN": {"vacuum_step_hafnia_less_silica_eV": -1.153, "slab_gap_eV": 3.395, "highest_filled_state_shares": {"Si": 0.02, "O": 0.96, "Hf": 0.01, "Al": 0.02, "Po": 0.0}, "lowest_empty_state_shares": {"Si": 0.01, "O": 0.47, "Hf": 0.03, "Al": 0.03, "Po": 0.46}, "threshold_shift_V": -0.699, "largest_force_left_eV_per_angstrom": 0.107, "dopants": {"Al": {"effective_coordination_number": 4.16, "oxygen_bond_angstrom": 1.789, "share_of_its_oxygens_on_Si": 0.5, "share_of_its_oxygens_on_Hf": 0.35}, "Po": {"effective_coordination_number": 3.82, "oxygen_bond_angstrom": 2.09, "share_of_its_oxygens_on_Si": 0.12, "share_of_its_oxygens_on_Hf": 0.62}}, "Si_O_Si_bridges": 43, "oxygens_on_one_Si": 10, "O_O_bonds": 0}, "structure_from_the_learned_potentials": {"cell_angstrom": [10.5, 10.5, 29.0], "elements": "Si Si Si O O O O O Si O O O O O O O O O Si O Si O O O Si O O O O O Si O Si O O Si Si O Si Si Si O O O Si O O O Si O O Si O Si Si O O O O O O O O Si O O O Si Si O Si Si Hf O O Hf Hf O Hf O O O O O O Hf O Hf O Hf Hf O O Hf Hf O O O O Hf O O Hf O O O O Hf Hf Hf O Hf O O O O O Hf O O O O O Hf O Hf Hf O Hf O O O Hf O Hf O O O O O Hf O O O Al Al O O Po O Al O O Al O O O O Po O O O Al Al O", "tags": "101000110010010110110100101010110101100011110110011011010001100101011000122122212221121222221212122211121121112211112121112121221111222221211121111111111111111111111", "positions_angstrom": [[5.805, 0.126, 13.847], [5.356, 6.507, 6.031], [5.624, 1.43, 9.35], [4.18, 5.397, 5.87], [1.628, 4.806, 5.798], [1.114, 8.47, 7.965], [4.834, 2.125, 10.591], [5.69, 6.788, 13.139], [8.049, 5.33, 6.243], [6.78, 2.412, 8.696], [6.973, 3.908, 13.857], [6.089, 2.103, 6.179], [2.906, 4.525, 8.094], [2.651, 2.557, 12.188], [0.042, 10.028, 6.166], [8.679, 3.484, 11.876], [7.456, 0.335, 14.209], [6.75, 5.894, 5.437], [2.951, 5.551, 9.362], [7.271, 8.227, 11.492], [1.043, 8.726, 6.373], [5.245, 8.197, 10.027], [2.514, 9.02, 5.813], [9.442, 9.755, 8.499], [0.815, 2.046, 9.523], [4.476, 9.098, 7.717], [1.878, 10.268, 12.555], [7.927, 3.803, 6.751], [0.429, 1.764, 13.543], [8.487, 1.21, 6.948], [9.645, 4.254, 10.855], [2.41, 2.33, 9.562], [0.017, 8.71, 9.123], [0.092, 5.142, 11.839], [3.513, 2.834, 6.157], [1.354, 1.314, 12.348], [8.343, 4.392, 13.234], [0.571, 7.324, 5.712], [4.574, 1.642, 6.53], [4.758, 7.742, 8.551], [7.274, 7.256, 12.837], [0.578, 1.25, 10.918], [6.278, 0.043, 9.944], [5.571, 9.89, 12.384], [0.358, 5.767, 6.151], [0.027, 3.412, 9.786], [0.725, 9.162, 10.48], [5.62, 6.753, 7.613], [9.351, 6.058, 8.677], [1.776, 6.056, 10.33], [8.76, 5.09, 9.795], [4.083, 9.208, 6.136], [3.735, 4.5, 10.415], [1.439, 6.028, 11.93], [9.804, 0.37, 7.37], [9.678, 7.4, 9.472], [4.896, 7.964, 5.412], [0.142, 5.61, 7.772], [4.504, 1.344, 8.135], [8.11, 5.908, 12.624], [1.296, 7.564, 12.463], [0.369, 1.413, 8.075], [4.37, 0.25, 5.712], [3.433, 2.916, 10.669], [9.456, 5.36, 5.416], [9.943, 9.41, 12.875], [3.315, 7.041, 8.717], [0.793, 9.074, 12.1], [6.095, 9.248, 10.972], [8.207, 6.273, 7.563], [3.06, 4.377, 6.471], [7.349, 2.369, 7.159], [6.436, 7.35, 18.08], [9.859, 5.162, 23.532], [6.362, 7.969, 23.588], [8.079, 10.056, 19.42], [1.113, 9.12, 23.156], [9.861, 10.412, 23.533], [8.11, 3.87, 23.161], [6.265, 3.715, 19.654], [1.111, 7.65, 21.766], [1.109, 5.126, 21.574], [2.86, 5.163, 23.528], [1.138, 3.312, 17.931], [6.395, 0.976, 19.887], [2.861, 1.287, 22.058], [2.923, 0.732, 16.435], [8.113, 9.119, 23.161], [6.358, 2.72, 23.588], [6.36, 1.283, 22.063], [1.11, 3.87, 23.156], [8.108, 2.399, 21.774], [8.089, 0.826, 17.792], [2.862, 6.536, 22.058], [8.069, 4.778, 19.483], [4.619, 10.376, 21.575], [2.812, 8.983, 19.46], [2.862, 7.973, 23.583], [4.616, 5.127, 21.576], [4.611, 3.87, 23.158], [4.531, 3.25, 17.845], [2.852, 3.708, 19.679], [1.022, 10.09, 19.489], [8.112, 7.649, 21.772], [8.098, 8.583, 17.933], [6.324, 6.236, 19.808], [8.11, 5.123, 21.578], [2.829, 7.459, 18.116], [9.774, 7.422, 18.362], [2.819, 2.185, 18.076], [4.614, 7.651, 21.77], [9.859, 1.284, 22.061], [4.786, 8.654, 17.783], [9.891, 3.768, 19.684], [1.088, 6.276, 17.973], [8.221, 6.108, 17.981], [8.11, 10.374, 21.578], [6.336, 2.236, 18.146], [6.36, 5.16, 23.535], [9.848, 1.01, 19.867], [6.272, 6.604, 16.096], [2.519, 5.321, 12.9], [1.109, 10.376, 21.574], [9.823, 2.32, 18.173], [9.864, 7.972, 23.584], [4.726, 9.995, 19.487], [4.615, 9.12, 23.159], [1.109, 2.399, 21.767], [1.148, 4.829, 19.454], [9.342, 10.073, 15.657], [6.385, 8.9, 19.712], [9.873, 6.26, 19.974], [6.362, 6.534, 22.062], [4.612, 2.401, 21.769], [9.86, 6.535, 22.06], [6.361, 10.41, 23.537], [2.862, 10.413, 23.527], [0.78, 8.778, 17.703], [2.859, 2.722, 23.582], [1.766, 3.45, 15.044], [4.535, 4.802, 19.424], [2.804, 1.007, 19.756], [9.861, 2.722, 23.585], [9.845, 8.935, 19.776], [0.101, 3.012, 14.779], [4.252, 9.925, 16.497], [5.177, 9.735, 15.048], [4.898, 0.632, 17.833], [1.17, 10.05, 16.04], [6.669, 2.142, 16.065], [8.729, 9.522, 14.097], [9.557, 4.283, 14.26], [9.645, 2.181, 16.061], [8.21, 1.047, 15.909], [5.142, 1.592, 13.82], [7.793, 8.093, 14.081], [0.828, 0.763, 17.796], [4.464, 4.181, 14.584], [4.75, 6.361, 14.863], [2.838, 6.276, 19.932], [4.367, 6.13, 17.887], [2.856, 8.642, 16.282], [2.833, 3.854, 13.795], [5.856, 2.93, 14.664], [8.079, 3.349, 18.039]]}, "structure_after_r2SCAN": {"cell_angstrom": [10.5, 10.5, 29.0], "elements": "Si Si Si O O O O O Si O O O O O O O O O Si O Si O O O Si O O O O O Si O Si O O Si Si O Si Si Si O O O Si O O O Si O O Si O Si Si O O O O O O O O Si O O O Si Si O Si Si Hf O O Hf Hf O Hf O O O O O O Hf O Hf O Hf Hf O O Hf Hf O O O O Hf O O Hf O O O O Hf Hf Hf O Hf O O O O O Hf O O O O O Hf O Hf Hf O Hf O O O Hf O Hf O O O O O Hf O O O Al Al O O Po O Al O O Al O O O O Po O O O Al Al O", "tags": "101000110010010110110100101010110101100011110110011011010001100101011000122122212221121222221212122211121121112211112121112121221111222221211121111111111111111111111", "positions_angstrom": [[5.504, 0.143, 13.574], [5.356, 6.507, 6.031], [5.619, 1.443, 9.332], [4.18, 5.397, 5.87], [1.628, 4.806, 5.798], [1.114, 8.47, 7.965], [4.823, 2.136, 10.575], [5.521, 6.806, 12.864], [8.049, 5.33, 6.243], [6.78, 2.412, 8.696], [6.828, 3.859, 13.627], [6.089, 2.103, 6.179], [2.906, 4.525, 8.094], [2.545, 2.565, 12.132], [0.042, 10.028, 6.166], [8.664, 3.445, 11.796], [7.166, 0.272, 13.867], [6.75, 5.894, 5.437], [2.932, 5.558, 9.352], [7.258, 8.367, 11.496], [1.043, 8.726, 6.373], [5.274, 8.144, 10.002], [2.514, 9.02, 5.813], [9.442, 9.755, 8.499], [0.823, 2.056, 9.491], [4.476, 9.098, 7.717], [1.778, 10.283, 12.572], [7.927, 3.803, 6.751], [0.29, 1.784, 13.438], [8.487, 1.21, 6.948], [9.627, 4.246, 10.802], [2.421, 2.297, 9.529], [0.017, 8.71, 9.123], [-0.001, 5.201, 11.783], [3.513, 2.834, 6.157], [1.265, 1.322, 12.293], [8.209, 4.398, 13.09], [0.571, 7.324, 5.712], [4.574, 1.642, 6.53], [4.758, 7.742, 8.551], [7.127, 7.222, 12.708], [0.535, 1.23, 10.853], [6.288, 0.048, 9.863], [5.264, 9.873, 12.15], [0.358, 5.767, 6.151], [0.094, 3.447, 9.781], [0.758, 9.181, 10.448], [5.62, 6.753, 7.613], [9.351, 6.058, 8.677], [1.739, 6.076, 10.294], [8.734, 5.048, 9.736], [4.083, 9.208, 6.136], [3.686, 4.5, 10.424], [1.351, 6.063, 11.874], [9.804, 0.37, 7.37], [9.682, 7.394, 9.489], [4.896, 7.964, 5.412], [0.142, 5.61, 7.772], [4.504, 1.344, 8.135], [7.944, 5.877, 12.418], [1.236, 7.586, 12.438], [0.369, 1.413, 8.075], [4.37, 0.25, 5.712], [3.413, 2.911, 10.64], [9.456, 5.36, 5.416], [9.84, 9.392, 12.77], [3.315, 7.041, 8.717], [0.73, 9.084, 12.056], [6.045, 9.27, 10.874], [8.207, 6.273, 7.563], [3.06, 4.377, 6.471], [7.349, 2.369, 7.159], [6.018, 7.33, 17.666], [9.395, 5.081, 23.07], [5.898, 7.888, 23.125], [7.643, 9.97, 18.992], [0.648, 9.039, 22.694], [9.397, 10.331, 23.071], [7.646, 3.788, 22.699], [5.802, 3.66, 19.212], [0.647, 7.569, 21.304], [0.645, 5.045, 21.112], [2.396, 5.081, 23.065], [0.662, 3.259, 17.513], [5.942, 0.902, 19.445], [2.397, 1.205, 21.595], [2.503, 0.685, 15.95], [7.649, 9.038, 22.698], [5.894, 2.638, 23.126], [5.896, 1.202, 21.601], [0.646, 3.789, 22.694], [7.644, 2.318, 21.312], [7.682, 0.759, 17.401], [2.398, 6.455, 21.596], [7.617, 4.72, 19.037], [4.155, 10.294, 21.113], [2.367, 8.903, 19.002], [2.398, 7.891, 23.121], [4.152, 5.045, 21.114], [4.147, 3.789, 22.696], [4.104, 3.189, 17.383], [2.408, 3.64, 19.199], [0.596, 10.006, 19.038], [7.647, 7.568, 21.31], [7.66, 8.538, 17.479], [5.838, 6.17, 19.344], [7.646, 5.042, 21.115], [2.36, 7.392, 17.628], [9.336, 7.353, 17.885], [2.373, 2.145, 17.613], [4.149, 7.569, 21.307], [9.394, 1.203, 21.598], [4.334, 8.591, 17.361], [9.441, 3.705, 19.29], [0.628, 6.202, 17.503], [7.771, 6.053, 17.548], [7.646, 10.293, 21.116], [5.887, 2.168, 17.752], [5.896, 5.079, 23.073], [9.408, 0.915, 19.442], [5.916, 6.59, 15.714], [2.399, 5.338, 12.859], [0.645, 10.294, 21.112], [9.386, 2.25, 17.825], [9.4, 7.89, 23.122], [4.263, 9.924, 19.045], [4.15, 9.039, 22.696], [0.644, 2.318, 21.304], [0.695, 4.771, 18.997], [9.027, 10.084, 15.359], [5.941, 8.837, 19.274], [9.423, 6.195, 19.503], [5.898, 6.452, 21.599], [4.147, 2.32, 21.306], [9.396, 6.454, 21.597], [5.897, 10.329, 23.074], [2.398, 10.332, 23.064], [0.391, 8.704, 17.253], [2.395, 2.641, 23.12], [1.577, 3.442, 14.945], [4.076, 4.753, 18.931], [2.365, 0.94, 19.3], [9.397, 2.64, 23.123], [9.411, 8.852, 19.303], [-0.109, 3.047, 14.649], [3.811, 9.874, 16.087], [4.875, 9.725, 14.736], [4.434, 0.577, 17.409], [0.77, 10.011, 15.607], [6.328, 2.057, 15.704], [8.457, 9.478, 13.822], [9.403, 4.377, 14.15], [9.277, 2.155, 15.721], [7.866, 1.013, 15.563], [4.876, 1.619, 13.502], [7.686, 7.963, 13.998], [0.451, 0.711, 17.375], [4.283, 4.206, 14.339], [4.431, 6.387, 14.494], [2.387, 6.206, 19.452], [3.862, 6.043, 17.347], [2.458, 8.573, 15.794], [2.644, 3.815, 13.682], [5.616, 2.942, 14.352], [7.643, 3.272, 17.644]]}, "run_times": ["melt and quench of 2 cells with the learned potential PET-MAD, 64 runs (165 atoms): 3,810 to 7,407 s each on 4 vCPUs (AMD EPYC).", "r²SCAN relaxation, 127 runs (165 atoms): 298 to 1,766 s each on 16 vCPUs (AMD EPYC, Intel Xeon).", "HSE06 single point, 4 runs (165 atoms): 636 to 881 s each on 16 vCPUs (AMD EPYC, Intel Xeon)."]}